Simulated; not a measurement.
{"formula": "CrMnPt6", "space_group": "P4/mmm", "property": "altermagnetism and spin splitting", "method": {"name": "r²SCAN", "program": "dft", "known_error": "Its classing of a given order agreed with a second analysis for all 137 antiferromagnets in our tests, so it is as sure as the calculated order and structure."}, "notes": ["The values leave out spin–orbit coupling.", "The remaining notes are on the crystal's structure and ground state.", "r²SCAN puts the magnetic metals Cr, Fe and Co too low in energy beside many of their compounds, so one that has been made can seem unstable, most of all where that element is among its competing phases.", "r²SCAN can give a metal moments that are too large, or that the real one lacks, and can choose the wrong order."], "caution": "The crystal's structure or ground state is in some doubt; see the notes after the results.", "values": {"is_altermagnet": false, "largest_spin_moment_within_a_sphere_μB": 4.11}, "structure": {"cell": {"a": 3.903, "c": 7.826}, "sites": [["Cr", "1a", 0, 0, 0], ["Mn", "1b", 0, 0, 0.5], ["Pt", "1c", 0.5, 0.5, 0], ["Pt", "1d", 0.5, 0.5, 0.5], ["Pt", "4i", 0, 0.5, 0.2483]], "relaxed_in": "r²SCAN", "starting_structure": "a calculated one from the Materials Project"}, "ground_state": {"method": "r²SCAN", "program": "dft", "energy_above_hull_meV_per_atom": 4, "magnetic_order": "antiferromagnetic", "kind_of_order_is_decided_in_this_method": false}, "notes_on_the_results": {"notes": ["In the calculated order, spins are opposed in half of the Cr–Mn pairs at 3.91 Å and in none of the Cr–Cr pairs at 5.52 Å. The real crystal's pattern can be another.", "It isn't an altermagnet, since a translation takes one spin's atoms to the other's, which makes the two spins' bands the same at every k-point. None of the orders that were searched is one.", "The remaining notes are on the crystal's structure and ground state.", "The magnetic order is undecided, since the lowest states are too close to rank with confidence.", "In its magnetic order, a distortion shifts atoms by up to 0.02 Å, which is averaged out in the structure that is given."]}}